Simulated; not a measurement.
{"formula": "CaMgInGa", "space_group": "F-43m", "property": "Bader charges", "method": {"name": "r²SCAN, with Bader's analysis of the density", "program": "our DFT code", "known_error": "In our tests on over 100 crystals, our DFT code's and VASP's mean charges of an element differed by 0.01 e in the median, and by about 0.3 e at most, in perchlorates, where our DFT code's match a calculation with all the electrons."}, "notes": ["A Bader charge is not an oxidation state: in a salt it's usually smaller, and in an alloy it also counts how the atoms share the space.", "Our own script averages the atoms' charges, and gives any maximum of the density on a bond between two like atoms of a non-metal or metalloid to those atoms.", "Electrons between the atoms, as in an electride, count as an atom's unless the density has a maximum there."], "values": {"mean_charges_e": {"Ca": 1.27, "Mg": 1.45, "In": -1.46, "Ga": -1.26}, "mean_basin_volumes_Å3": {"Ca": 14.2, "Mg": 8.1, "In": 38.0, "Ga": 32.6}}, "structure": {"cell": {"a": 7.192}, "sites": [["Ca", "4a", 0, 0, 0], ["Mg", "4b", 0.5, 0.5, 0.5], ["In", "4c", 0.25, 0.25, 0.25], ["Ga", "4d", 0.75, 0.75, 0.75]], "relaxed_in": "r²SCAN", "starting_structure": "a calculated one from the Alexandria database"}, "ground_state": {"method": "r²SCAN", "program": "our DFT code", "energy_above_hull_meV_per_atom": 112, "magnetic_order": "none"}, "run_times": {"this_property": ["Our DFT code, r²SCAN single point with Bader charges (4 atoms, 432 k-points): 6 s on 4 vCPUs (AMD EPYC)."]}}